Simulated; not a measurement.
{"material": "amorphous Dy₀.₈Zn₀.₂O₁.₄ on InP", "family": "amorphous insulators on silicon, germanium and other cubic channels", "design": {"channel": "InP", "host": "Dy", "guest": "Zn", "share": 0.2, "nitrogen": 0}, "what": "one cell of amorphous Dy₀.₈Zn₀.₂O₁.₄", "formula": "Dy36Zn9O63", "method": "Quenched from the melt with the learned potential PET-MAD, which also gave the vibrations, and relaxed with its cell in r²SCAN (our DFT code). The gap with vibrations is from one snapshot, so its difference from the gap at rest is noisy. A gap is at Γ. It passes over one filled level for every 20 anions, and up to as many empty ones that are spread over fewer than ten atoms. The optical permittivity is from r²SCAN in VASP.", "check_against_measurements": {"summary": "This method failed its check, against internal photoemission from one group on 12 channels and photoemission from seven groups on silicon. Between channels, a change in the insulator's conduction edge over the channel's valence edge was 0.68 eV off (root mean square), where 0.5 was allowed and predicting no change gives 0.70. A change of insulator was 0.69 eV off for electrons, against 0.64, and 0.87 for holes, against 0.92. Without silica, both were about twice as far off as predicting no change. Against internal photoemission, the conduction edges of insulators other than silica lay 0.5 eV too low on silicon, on average, and 0.5 eV too high on germanium. Barriers for holes were 0.7 eV too high on average, and Al₂O₃'s and HfO₂'s on silicon 0.9 to 2.3 eV too high. Nine of the alloy channels weren't compared, SiGe among them. The channel's gap, which the barrier for electrons subtracts, is unchecked, as are the density, the permittivity and the bonds.", "properties": {}}, "known_limit": "Where our DFT code holds a lanthanide's 4f shell in the core, it uses pslibrary's PAW files with an added f projector. That projector was set by agreement with VASP, so a repeat in VASP isn't wholly independent.", "caveats": ["The learned potential treated Dy as Y. DFT has Dy with its 4f shell in the core, so the edges leave out any 4f levels.", "By our own rule, a cell is partly crystallised if its cations' strongest Bragg peak is over half a perfect crystal's. Glassy ones have 0.15 to 0.4 of it, and some lie between.", "The hybrid's gaps of these glasses can miss those of real films by about 2 eV either way. Silica's is 9.9 eV against a measured 8.9 (Afanas'ev and Stesmans, 2000)."], "quench_ps": 13.8, "partly_crystallised": false, "density_g_cm3": 7.639, "optical_permittivity_zz": 3.775, "gap_ev": {"r2scan": 3.453, "hse06": 4.516, "dielectric_dependent_pbe0": 5.387, "dielectric_dependent_pbe0_with_vibrations": 5.257}, "cations": {"Dy": {"anions_around": 6.028, "median_bond_angstrom": 2.278}, "Zn": {"anions_around": 3.778, "median_bond_angstrom": 1.957}}, "largest_force_left_ev_angstrom": 0.048, "structure_from_learned_potential": {"lattice_angstrom": [[11.764, 0.0, 0.0], [0.0, 11.764, 0.0], [0.0, 0.0, 11.764]], "sites_fractional": [["O", 0.2152, 0.7265, 0.2129], ["O", 0.414, 0.1967, 0.2572], ["Dy", 0.0064, 0.456, 0.2936], ["O", 0.0631, 0.0924, 0.5134], ["O", 0.0809, 0.0283, 0.0416], ["Zn", 0.0068, 0.0019, 0.3901], ["O", 0.4082, 0.4468, 0.1172], ["Zn", 0.6618, 0.581, 0.7127], ["O", 0.8595, 0.2597, 0.5235], ["Dy", 0.2604, 0.3205, 0.2824], ["O", 0.9488, 0.605, 0.1991], ["Dy", 0.7155, 0.3658, 0.5897], ["O", 0.7717, 0.5373, 0.5368], ["Zn", 0.3075, 0.0905, 0.203], ["O", 0.1258, 0.189, 0.8562], ["Zn", 0.8132, 0.1287, 0.6317], ["O", 0.3895, 0.4363, 0.3445], ["Zn", 0.9214, 0.5656, 0.5601], ["Dy", 0.5328, 0.5515, 0.006], ["O", 0.7097, 0.9302, 0.2612], ["O", 0.0747, 0.2848, 0.303], ["O", 0.6898, 0.6633, 0.0681], ["Dy", 0.4083, 0.8153, 0.4753], ["Dy", 0.088, 0.6438, 0.8401], ["Dy", 0.4366, 0.8671, 0.0037], ["Dy", 0.2495, 0.869, 0.713], ["O", 0.3615, 0.2203, 0.8726], ["O", 0.3042, 0.6518, 0.446], ["Dy", 0.7878, 0.2159, 0.3539], ["O", 0.8282, 0.9006, 0.8479], ["Dy", 0.7583, 0.9038, 0.4399], ["Dy", 0.9047, 0.8183, 0.6952], ["Dy", 0.0531, 0.2818, 0.4966], ["Dy", 0.0527, 0.0906, 0.7044], ["Dy", 0.5569, 0.0569, 0.2773], ["O", 0.2316, 0.6788, 0.7305], ["O", 0.8085, 0.0685, 0.0326], ["O", 0.1792, 0.483, 0.2146], ["O", 0.4375, 0.0142, 0.434], ["Dy", 0.5434, 0.3022, 0.8122], ["O", 0.4232, 0.4554, 0.8729], ["O", 0.5909, 0.3095, 0.4589], ["Dy", 0.1794, 0.5951, 0.5592], ["Dy", 0.4049, 0.5943, 0.7349], ["O", 0.6819, 0.0787, 0.4349], ["O", 0.6524, 0.421, 0.0858], ["O", 0.9114, 0.0952, 0.2788], ["Dy", 0.7599, 0.5395, 0.1942], ["Dy", 0.9819, 0.8908, 0.9542], ["O", 0.9509, 0.8593, 0.1428], ["Dy", 0.0354, 0.1736, 0.1548], ["O", 0.5384, 0.0193, 0.7064], ["O", 0.3016, 0.9715, 0.095], ["Dy", 0.7181, 0.05, 0.8705], ["O", 0.6739, 0.2031, 0.6794], ["O", 0.4526, 0.6981, 0.0912], ["O", 0.2446, 0.8884, 0.5315], ["O", 0.6039, 0.8873, 0.9029], ["Dy", 0.1124, 0.6224, 0.1051], ["Dy", 0.4229, 0.3984, 0.5182], ["O", 0.1599, 0.5138, 0.9533], ["Zn", 0.9717, 0.224, 0.8971], ["O", 0.4406, 0.261, 0.6505], ["O", 0.6359, 0.2054, 0.9326], ["Zn", 0.4011, 0.0765, 0.7691], ["O", 0.5583, 0.6583, 0.8383], ["Dy", 0.5803, 0.838, 0.7094], ["Dy", 0.15, 0.8916, 0.1693], ["O", 0.8877, 0.1362, 0.7882], ["O", 0.7398, 0.725, 0.7129], ["O", 0.6119, 0.8132, 0.5196], ["O", 0.1268, 0.769, 0.9842], ["O", 0.3359, 0.9533, 0.8624], ["Dy", 0.2556, 0.2791, 0.7125], ["O", 0.1711, 0.0352, 0.2947], ["Dy", 0.3563, 0.6104, 0.2632], ["Dy", 0.549, 0.131, 0.556], ["O", 0.2241, 0.2282, 0.1052], ["Dy", 0.7499, 0.2569, 0.0646], ["O", 0.6107, 0.5189, 0.2986], ["Dy", 0.2532, 0.0644, 0.4754], ["O", 0.8393, 0.3773, 0.2625], ["O", 0.9389, 0.8555, 0.3989], ["O", 0.0411, 0.4841, 0.4739], ["O", 0.0132, 0.6587, 0.6504], ["Dy", 0.5367, 0.3605, 0.2414], ["O", 0.0652, 0.9063, 0.7664], ["O", 0.5284, 0.5437, 0.5928], ["Dy", 0.2405, 0.0919, 0.9596], ["O", 0.2553, 0.0849, 0.6744], ["O", 0.519, 0.935, 0.1479], ["O", 0.0806, 0.2824, 0.6681], ["O", 0.9227, 0.7091, 0.8837], ["Zn", 0.9053, 0.7587, 0.2682], ["O", 0.7524, 0.7048, 0.3174], ["O", 0.6566, 0.2075, 0.2198], ["Dy", 0.6078, 0.7792, 0.1997], ["O", 0.4937, 0.7248, 0.3338], ["O", 0.2893, 0.464, 0.6407], ["Dy", 0.7357, 0.7434, 0.9061], ["O", 0.2544, 0.266, 0.473], ["O", 0.8405, 0.9693, 0.6041], ["O", 0.9376, 0.2823, 0.0399], ["Dy", 0.6313, 0.6306, 0.4449], ["O", 0.4175, 0.7799, 0.6633], ["Zn", 0.8331, 0.9835, 0.1684], ["Dy", 0.2897, 0.3843, 0.9942], ["O", 0.6691, 0.4289, 0.7598]]}, "structure_after_r2scan": {"lattice_angstrom": [[11.771, 0.032, 0.23], [0.032, 11.573, -0.057], [0.23, -0.057, 11.888]], "sites_fractional": [["O", 0.2132, 0.7305, 0.2067], ["O", 0.4134, 0.1946, 0.2555], ["Dy", 0.0097, 0.4631, 0.3007], ["O", 0.0631, 0.0923, 0.5165], ["O", 0.076, 0.0334, 0.0479], ["Zn", 0.0104, 0.0107, 0.386], ["O", 0.4108, 0.4475, 0.116], ["Zn", 0.6628, 0.5821, 0.712], ["O", 0.8585, 0.2629, 0.5209], ["Dy", 0.2616, 0.3202, 0.2835], ["O", 0.952, 0.6047, 0.1963], ["Dy", 0.7094, 0.367, 0.5908], ["O", 0.7739, 0.5393, 0.5384], ["Zn", 0.3101, 0.0869, 0.1998], ["O", 0.1231, 0.1865, 0.8555], ["Zn", 0.816, 0.1304, 0.6289], ["O", 0.3902, 0.4382, 0.3434], ["Zn", 0.9216, 0.5678, 0.5663], ["Dy", 0.535, 0.5511, 0.0035], ["O", 0.7079, 0.9292, 0.2595], ["O", 0.0763, 0.2882, 0.3067], ["O", 0.6899, 0.6622, 0.0666], ["Dy", 0.4125, 0.813, 0.4793], ["Dy", 0.0848, 0.6361, 0.8416], ["Dy", 0.4376, 0.8671, 0.0063], ["Dy", 0.2499, 0.8665, 0.718], ["O", 0.3565, 0.2236, 0.8743], ["O", 0.3008, 0.6561, 0.4434], ["Dy", 0.7853, 0.223, 0.3531], ["O", 0.831, 0.9016, 0.8511], ["Dy", 0.7598, 0.9021, 0.4377], ["Dy", 0.9063, 0.8208, 0.6983], ["Dy", 0.053, 0.2836, 0.4997], ["Dy", 0.0548, 0.091, 0.7049], ["Dy", 0.5579, 0.0574, 0.2808], ["O", 0.2301, 0.6756, 0.7319], ["O", 0.8035, 0.0668, 0.029], ["O", 0.182, 0.4849, 0.2147], ["O", 0.4411, 0.0124, 0.4379], ["Dy", 0.5409, 0.2989, 0.8111], ["O", 0.4257, 0.4557, 0.8743], ["O", 0.5926, 0.3022, 0.4639], ["Dy", 0.1815, 0.5951, 0.5635], ["Dy", 0.4045, 0.59, 0.7362], ["O", 0.6848, 0.0771, 0.4318], ["O", 0.6529, 0.4219, 0.0849], ["O", 0.9122, 0.1003, 0.2745], ["Dy", 0.7652, 0.5362, 0.1889], ["Dy", 0.9819, 0.8908, 0.9543], ["O", 0.949, 0.8586, 0.1385], ["Dy", 0.0303, 0.1905, 0.1509], ["O", 0.5382, 0.018, 0.7089], ["O", 0.2956, 0.9685, 0.092], ["Dy", 0.7163, 0.0502, 0.866], ["O", 0.6722, 0.2021, 0.6811], ["O", 0.4542, 0.6979, 0.0939], ["O", 0.2481, 0.8876, 0.5391], ["O", 0.6041, 0.8908, 0.9028], ["Dy", 0.1155, 0.6225, 0.1019], ["Dy", 0.4222, 0.3924, 0.5148], ["O", 0.1631, 0.5083, 0.9528], ["Zn", 0.9673, 0.2291, 0.8898], ["O", 0.4389, 0.2592, 0.6519], ["O", 0.6302, 0.2058, 0.934], ["Zn", 0.3973, 0.0769, 0.7681], ["O", 0.5543, 0.6628, 0.8376], ["Dy", 0.5789, 0.8348, 0.7107], ["Dy", 0.1409, 0.8973, 0.1738], ["O", 0.8856, 0.1385, 0.7836], ["O", 0.7419, 0.7261, 0.715], ["O", 0.6125, 0.8101, 0.5203], ["O", 0.1246, 0.7641, 0.9758], ["O", 0.3361, 0.9513, 0.8631], ["Dy", 0.2528, 0.2815, 0.7173], ["O", 0.1757, 0.0318, 0.3026], ["Dy", 0.351, 0.6141, 0.263], ["Dy", 0.5515, 0.1262, 0.558], ["O", 0.2235, 0.2287, 0.1062], ["Dy", 0.7469, 0.2528, 0.0605], ["O", 0.626, 0.5031, 0.3053], ["Dy", 0.256, 0.0636, 0.477], ["O", 0.8519, 0.3757, 0.2554], ["O", 0.9413, 0.8614, 0.3885], ["O", 0.0449, 0.4864, 0.4784], ["O", 0.0142, 0.659, 0.6537], ["Dy", 0.5351, 0.3619, 0.2337], ["O", 0.0652, 0.908, 0.7687], ["O", 0.531, 0.5356, 0.5929], ["Dy", 0.2362, 0.091, 0.9609], ["O", 0.2554, 0.0871, 0.674], ["O", 0.5134, 0.9355, 0.1523], ["O", 0.0791, 0.2868, 0.6709], ["O", 0.9199, 0.7079, 0.8831], ["Zn", 0.9041, 0.759, 0.2637], ["O", 0.7523, 0.7024, 0.3136], ["O", 0.6579, 0.2094, 0.2207], ["Dy", 0.607, 0.7785, 0.1993], ["O", 0.497, 0.7165, 0.335], ["O", 0.291, 0.4628, 0.6414], ["Dy", 0.735, 0.745, 0.9051], ["O", 0.2549, 0.2675, 0.4718], ["O", 0.8321, 0.9653, 0.6037], ["O", 0.9323, 0.2889, 0.0321], ["Dy", 0.6335, 0.6257, 0.4431], ["O", 0.418, 0.7746, 0.6635], ["Zn", 0.8335, 0.9875, 0.1668], ["Dy", 0.2934, 0.3828, 0.9966], ["O", 0.6669, 0.4299, 0.763]]}, "run_times": ["r²SCAN and HSE06 on the channel's crystal in our DFT code (8 atoms): 28 s on 16 vCPUs (AMD EPYC).", "melt, quench and vibrations of the glass with PET-MAD, 6 runs (108 atoms): 1,653 to 3,353 s each on 4 vCPUs (AMD EPYC).", "r²SCAN relaxation of the glass in our DFT code, 6 runs (108 atoms): 165 to 461 s each on 16 vCPUs (AMD EPYC, Intel Xeon).", "levels of the glass in our DFT code, once with HSE06 and twice with dielectric-dependent PBE0, 6 runs (108 atoms): 249 to 679 s each on 16 vCPUs (AMD EPYC, Intel Xeon).", "melt and quench of the insulator on the channel with PET-MAD, 10 runs (244 atoms): 631 to 1,243 s each on 16 vCPUs (AMD EPYC, Intel Xeon).", "r²SCAN relaxation of the stack in our DFT code, 10 runs (244 atoms): 230 to 444 s each on 16 vCPUs (AMD EPYC, Intel Xeon)."]}